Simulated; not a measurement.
{"formula": "NiRh2Al3", "space_group": "P4/mmm", "property": "plasma frequency and Fermi velocity", "method": {"name": "r²SCAN", "program": "The DFT code and BoltzTraP2 26.3.1", "known_error": "In our tests on 28 metals, its plasma frequencies missed the measured ones by 13% in the median and were mostly too high, most of all in the magnets Fe and FeSn, at 1.7 and 2.6 times the measured."}, "notes": ["BoltzTraP2 interpolated the bands from 1598 irreducible k-points. The sums over the Fermi surface are at 300 K, without spin–orbit coupling. The plasma frequency is Drude's, unscreened. All electrons are taken to have one mean free path λ, which isn't calculated. Correlations that make electrons heavier are left out."], "structure": {"cell": {"a": 2.96, "c": 8.731}, "sites": [["Ni", "1a", 0, 0, 0], ["Rh", "2g", 0, 0, 0.3281], ["Al", "1d", 0.5, 0.5, 0.5], ["Al", "2h", 0.5, 0.5, 0.1564]], "relaxed_in": "r²SCAN", "starting_structure": "a calculated one from the Alexandria database"}, "values": {"plasma_frequency_eV": 4.96, "rms_fermi_velocity_1e5_m_per_s": 5.06, "resistivity_times_mean_free_path_1e-16_ohm_m2": 12.8, "lowest_plasma_frequency_eV": 4.42, "highest_plasma_frequency_eV": 5.2, "resistivity_times_mean_free_path_along_best_axis_1e-16_ohm_m2": 12.1, "resistivity_times_mean_free_path_along_worst_axis_1e-16_ohm_m2": 13.2}, "ground_state": {"method": "r²SCAN", "program": "dft", "energy_above_hull_meV_per_atom": 18, "magnetic_order": "none"}, "notes_on_the_results": {"notes": ["The plasma frequency is 5.20 eV in the ab plane and 4.42 along c, with a root mean square of 4.96. On their own k-mesh, these sums have 0.47 states per eV and atom at the Fermi level.", "The resistivity times λ is 13.2 × 10⁻¹⁶ Ω m² in the ab plane and 12.1 along c, with a harmonic mean of 12.8."]}, "run_times": {"this_property": ["r²SCAN single point with band energies, 5 runs (6 atoms, 588 k-points): from 8 s (bands at 105 k-points) to 15 s (bands at 320 k-points) on 4 vCPUs (AMD EPYC), summing to 56 s.", "r²SCAN single point with band energies, 2 runs (6 atoms, 588 k-points): 5 s (bands at 612 k-points) and 9 s (bands at 1,598 k-points) on 16 vCPUs (AMD EPYC).", "BoltzTraP2, band interpolation and Boltzmann transport, 4 runs (6 atoms, 6 bands): from 8 s (105 irreducible k-points) to 24 s (1,598 irreducible k-points) on 4 vCPUs (AMD EPYC), summing to 53 s.", "Together these used 11 vCPU-minutes."]}}